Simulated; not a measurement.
{"formula": "WS2", "space_group": "P6_3/mmc", "property": "effective masses", "method": {"name": "r²SCAN+rVV10 without spin–orbit coupling or phonons, as the bare bands' conductivity masses, averaged over each edge's carriers at 300 K", "program": "The DFT code and BoltzTraP2 26.3.1", "known_error": "In our tests against HSE06 with spin–orbit coupling, r²SCAN's mean masses were 8% off for the electrons of 12 semiconductors and 13% off for the holes of nine, which were mostly too light."}, "notes": ["A carrier's mass is the harmonic mean over directions.", "The distance to the next band is the least at one k-point, among the states within 0.1 eV of the edge.", "Spin–orbit coupling on its heavy atoms can change the masses markedly.", "Coordinates of k are in the reciprocal axes of the conventional cell.", "The remaining notes are on the crystal's structure and ground state.", "The gap in r²SCAN+rVV10 is typically 20 to 30% too narrow, by our tests."], "structure": {"cell": {"a": 3.17, "c": 12.492}, "sites": [["W", "2c", "1/3", "2/3", 0.25], ["S", "4f", "1/3", "2/3", 0.6249]], "relaxed_in": "r²SCAN+rVV10", "starting_structure": "a measured one from the Crystallography Open Database"}, "values": {"electron_mass_mₑ": 0.56, "electron_masses_by_direction_mₑ": {"in the ab plane": 0.58, "along c": 0.52}, "electron_density_of_states_mass_mₑ": 1.8, "effective_density_of_conduction_states_at_300_K_per_cm3": 6.1e+19, "conduction_bottom_at": "near k = (0.17, 0.17, 0)", "distance_to_the_next_conduction_band_eV": 0.61, "hole_mass_mₑ": 0.67, "hole_masses_by_direction_mₑ": {"in the ab plane": 0.63, "along c": 0.75}, "hole_density_of_states_mass_mₑ": 0.67, "effective_density_of_valence_states_at_300_K_per_cm3": 1.4e+19, "valence_top_at": "Γ", "distance_to_the_next_valence_band_eV": 0.63}, "measured": ["Measured on WS2 (single layer, P63/mmc): hole mass 0.39 m_e (monolayer, film, 300 K, parabolic fit of ARPES bands).", "Measured on WS2 (single layer, P63/mmc): hole mass 0.4 m_e (monolayer, film, 110 K, ARPES).", "Measured on WS2 (single-layer 2H, P63/mmc): hole mass 0.45 m_e (monolayer, doped, 85 K, ARPES)."], "ground_state": {"method": "r²SCAN+rVV10", "program": "dft", "energy_above_hull_meV_per_atom": 0, "magnetic_order": "none"}, "run_times": {"this_property": ["r²SCAN+rVV10 single point with band energies, 5 runs (6 atoms, 98 k-points): from 7 s (bands at 63 k-points) to 16 s (bands at 199 k-points) on 4 vCPUs (Intel Xeon), summing to 53 s.", "r²SCAN+rVV10 single point with band energies, 2 runs (6 atoms, 98 k-points, bands at 320 k-points): 6 s each on 16 vCPUs (AMD EPYC).", "BoltzTraP2, band interpolation and Boltzmann transport (6 atoms, 4 bands, 422 irreducible k-points): 66 s on 4 vCPUs (AMD EPYC).", "Together these used 11 vCPU-minutes."]}}